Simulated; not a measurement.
{"film": "amorphous In–Ga–Zn oxide (In:Ga:Zn = 1:1:2)", "defect": "one H in an oxygen vacancy", "method": "Plane-wave PAW DFT in VASP 6.6.1, with the potentials In_d, Ga_d_GW, Zn, O and H, at 450 eV, in a periodic amorphous cell of about 72 metal atoms, made self-consistent at the one k-point (¼, ¼, ¼). Each run begins with a rough one in PBEsol, which in a charged cell gives a BRMIX warning, as it starts from neutral atoms. Every run is a single point at a structure that r²SCAN relaxed in our DFT code, in a cell that a learned potential had quenched. A defect's structure is a minimum from a search about one site. It needn't be the lowest there, nor its charge the stable one. The cell has one defect for about 100 O, and a uniform background cancels any charge. Its O are matched to the perfect film's by the least movement, which also names any vacant site, and a distance from the defect is from the nearest of that site and its H. r²SCAN and LAK are meta-GGAs, and HSE06 is a screened hybrid. A quadrupole coupling, as NMR sees it, is C_Q = eQV_zz/h, where V_zz is the largest principal value in size of the electric field gradient at the nucleus, with the atoms at rest and no spin. η is that tensor's asymmetry, from 0 to 1, and near 1 the sign of C_Q means little. Q is 2.85783 for ²H, −25.58 for ¹⁷O, 772 for ¹¹⁵In, 107 for ⁷¹Ga and 122 for ⁶⁷Zn, in mb (Pyykkö, Mol. Phys. 116, 1328, 2018), the last good to 8%. The cores are frozen, so their polarisation is left out. The atoms described are any H, any hydroxyl's O, the nearest metal to any H on metal and, where electrons are trapped, the nearby metal or pair of metals whose spheres gain most s electrons in r²SCAN. Beside an H, those must also match the metals that hold the electrons in our DFT code. If that leaves no O or no metal, the most changed one is added, which is that within 4 Å whose 1s level the defect moves most, up or down. In, Ga and Zn count as bonded to O within 2.65, 2.35 and 2.5 Å, and to H within 2.45, 2.2 and 2.25, and H to O within 1.3.", "film's_making": "The film is modelled by 8 cubic, periodic and stoichiometric cells of 162 atoms, with no surface and no hydrogen of their own. A learned potential cooled each from a melt, at 30 K/ps from 1,900 to 700 K, at no pressure. Most compositions were cooled more slowly, but those like this one then tend to crystallise. r²SCAN relaxed the cells to zero pressure, though a cube keeps a shear stress of about 1 GPa, and aged them: it put a vacancy (neutral, and +2) or a proton at each O, or a hydride beside each metal atom, relaxed, undid that and relaxed again, and kept any form that was over 0.04 eV lower with no O–O or metal–metal bond. A wider search can still find lower ones. A sputtered or ALD film isn't made so, and its structure may differ.", "known_errors": "Against PySCF's r²SCAN with all electrons in 11 small molecules, the gradients at In, Ga and Zn were on average 10 to 12% too small with the usual potentials, and 2 to 4% with semicore ones, which free the next s and p shells. With either they were about 4% too small at O, and 3% too large at H. In four cells of amorphous InGaZnO₄, semicore potentials raised In's by 10%, Ga's by 9% and Zn's by 4%. No value here is corrected for that. In five defects' cells with the usual potentials, a cutoff of 600 eV or four k-points moved an element's in r²SCAN by under 1% on average. No larger cell was tried, and no second code has repeated a film.", "lab_check": "Against seven measured couplings of Zn, Ga and O in crystalline oxides and hydroxides, r²SCAN's median miss was 20%, which misses our bar of 15%, LAK's 20% and HSE06's 18%. r²SCAN's were 20 to 26% too small at three Ga, 43% at the one Zn, and up to 17% too large at three O. With semicore potentials, which we tried afterwards, its median miss was 18%. We found none at In or H, or in a film.", "series": "Quadrupole couplings: single H atoms in oxygen vacancies in amorphous In–Ga–Zn oxide (In:Ga:Zn = 1:1:2)", "cell": {"name": "cell 6, site 156", "atoms_with_no_defect": "In18 Ga18 Zn36 O90", "side_Å": 12.8, "film's_density_g/cm³": 5.67}, "charge": "−1", "hydrogen_is": "H on metal", "metals_about_the_vacant_site_in_the_perfect_film": "Ga2Zn", "atoms_within_4_Å_of_the_defect_or_described_below,_by_their_numbers_in_this_cell,_xyz_in_Å": "the vacant site: 2.90 1.05 -0.12; H 161: 0.00 0.00 0.00; Ga 19: -1.20 -0.96 0.51; In 0: 4.17 0.62 1.01; Ga 35: 0.31 1.72 0.35; O 111: 1.32 1.72 -1.21; Zn 61: 3.50 -0.62 -1.17; O 144: 0.49 1.12 2.17; O 147: -0.34 -2.58 0.48; O 153: -2.40 -0.76 -0.89; O 108: -1.54 2.15 -0.41; O 139: 3.40 3.68 -0.61; O 98: -2.18 -0.35 1.94; O 95: 2.19 -1.91 -0.50; In 13: 4.91 2.66 -1.59; O 90: 3.38 1.28 2.84; Zn 41: 0.10 1.38 -2.74; O 93: 5.92 1.65 0.14; Ga 30: 2.00 3.43 -1.96; Ga 21: -2.62 1.01 -1.47; Zn 63: 0.78 -2.85 -1.39; O 79: 5.39 -1.04 -0.64; O 132: 3.33 2.65 -3.10; Zn 40: -1.28 0.91 3.05; O 104: 3.36 -0.65 -3.08; O 140: -0.13 -2.05 -2.91; Ga 22: 1.83 0.46 3.23; O 92: 5.74 0.96 -2.37; Ga 25: 2.52 -2.35 1.18; O 131: 0.34 3.59 0.64; O 137: -1.74 0.99 -3.09; Ga 33: 3.08 1.00 -3.87; O 112: 2.27 -1.42 2.85; O 130: 5.41 -0.58 2.41", "about_this_form": ["A wider search in r²SCAN has since found a lower form at this site and charge.", "In r²SCAN this form's highest filled level lies over the conduction edge or within 0.3 eV of it, so in a larger cell the band may take its electrons.", "Its H is bonded as at charge +1, and metals nearby trap the two further electrons. Except in Ga-rich films with no In, such forms nearly always lie over their site's form at +1 in HSE06, even with the Fermi level at the conduction edge."], "nuclei": [{"nucleus": "²H of atom 161", "is": "an H on metal", "neighbours_(and_how_many_O_each_metal_has)": "Ga at 1.62 Å (3 O), Ga at 1.78 Å (4 O); nearest O at 2.48 and 2.50 Å", "C_Q_MHz": {"r²SCAN": 0.082, "LAK": 0.085, "HSE06": 0.084}, "η": {"r²SCAN": 0.21, "LAK": 0.21, "HSE06": 0.22}}, {"nucleus": "¹⁷O of atom 108", "is": "the most changed O within 4 Å", "neighbours_(and_how_many_O_each_metal_has)": "Ga at 1.90 Å (4 O), Ga at 1.90 Å (4 O), Ga at 2.04 Å (4 O)", "from_the_defect_Å": 2.67, "in_the_perfect_film": "Ga at 1.79 Å (4 O), Ga at 1.84 Å (4 O), Zn at 2.11 Å (4 O)", "moved_from_there_Å": 0.65, "in_the_perfect_film_in_r²SCAN": {"C_Q_MHz": -6.22, "η": 0.46}, "C_Q_MHz": {"r²SCAN": 5.41, "LAK": 5.12, "HSE06": 5.6}, "η": {"r²SCAN": 0.4, "LAK": 0.37, "HSE06": 0.42}}, {"nucleus": "⁷¹Ga of atom 19", "is": "the nearest metal to an H on metal", "neighbours": "O at 1.83, 1.84 and 1.85 Å; H at 1.62 Å; nearest metal Ga at 3.08 Å", "from_the_defect_Å": 1.62, "in_the_perfect_film": "O at 1.84, 1.85, 1.86 and 1.88 Å; nearest metal Ga at 3.10 Å", "moved_from_there_Å": 0.47, "in_the_perfect_film_in_r²SCAN": {"C_Q_MHz": -10.6, "η": 1.0}, "C_Q_MHz": {"r²SCAN": -13.4, "LAK": -13.3, "HSE06": -13.9}, "η": {"r²SCAN": 0.53, "LAK": 0.55, "HSE06": 0.52}}, {"nucleus": "¹¹⁵In of atom 0", "is": "a metal with a share of the trapped electrons", "neighbours": "O at 2.10, 2.21, 2.22 and 2.64 Å; nearest metal Zn at 2.60 Å", "from_the_defect_Å": 1.75, "in_the_perfect_film": "O at 2.05, 2.09, 2.10, 2.11 and 2.32 Å; nearest metal Zn at 2.97 Å", "moved_from_there_Å": 0.35, "s_electrons_gained_in_r²SCAN": 0.21, "in_the_perfect_film_in_r²SCAN": {"C_Q_MHz": 316, "η": 0.3}, "C_Q_MHz": {"r²SCAN": -306, "LAK": -314, "HSE06": -331}, "η": {"r²SCAN": 0.96, "LAK": 0.93, "HSE06": 0.93}}, {"nucleus": "⁶⁷Zn of atom 61", "is": "a metal with a share of the trapped electrons", "neighbours": "O at 1.91, 1.95 and 2.02 Å; nearest metal In at 2.60 Å", "from_the_defect_Å": 2.06, "in_the_perfect_film": "O at 1.89, 1.94, 2.02 and 2.05 Å; nearest metal In at 2.97 Å", "moved_from_there_Å": 0.2, "s_electrons_gained_in_r²SCAN": 0.05, "in_the_perfect_film_in_r²SCAN": {"C_Q_MHz": -17.2, "η": 0.63}, "C_Q_MHz": {"r²SCAN": 23.6, "LAK": 23.7, "HSE06": 23.6}, "η": {"r²SCAN": 0.34, "LAK": 0.36, "HSE06": 0.38}}], "other_atoms_within_4_Å": {"columns": "the atom (and its neighbours), its distance from the defect in Å, C_Q in MHz in the perfect film in r²SCAN, the same here in r²SCAN, LAK and HSE06, and η here in r²SCAN", "rows": ["Ga 35 (4 O and 1 H, was 4 O) 1.78 6.2 22.4 22.5 23.1 0.31", "O 111 (Ga2Zn) 2.03 5.68 4.01 3.85 4.17 0.62", "O 144 (Ga2Zn) 2.49 5.14 6.03 5.60 6.20 0.84", "O 147 (Ga2Zn) 2.65 -4.05 -3.70 -3.47 -3.87 0.48", "O 153 (InGa2) 2.67 5.96 5.83 5.48 6.03 0.37", "O 139 (In2Ga) 2.72 5.10 4.60 4.24 4.89 0.32", "O 98 (GaZn2) 2.93 4.58 -4.23 -3.98 -4.40 0.94", "O 95 (GaZn2) 2.95 6.13 5.89 5.49 6.06 0.64", "In 13 (5 O) 2.96 -228 -234 -234 -247 0.91", "O 90 (InGaZn) 3.01 4.68 4.20 3.88 4.32 0.64", "Zn 41 (4 O) 3.07 23.7 -18.3 -18.5 -19.4 0.52", "O 93 (In2Ga2) 3.09 -1.19 1.67 1.57 1.65 0.62", "Ga 30 (5 O, was 4 O) 3.14 31.6 17.1 17.3 17.7 0.20", "Ga 21 (4 O) 3.17 -17.0 -12.2 -12.3 -12.9 0.25", "Zn 63 (5 O) 3.27 -23.1 -22.5 -23.0 -23.6 0.40", "O 79 (In2GaZn2) 3.29 2.62 -1.42 -1.36 -1.49 0.88", "O 132 (InGa2) 3.41 -4.07 -3.38 -3.20 -3.52 0.72", "Zn 40 (4 O) 3.43 -20.7 -15.9 -16.1 -16.5 0.94", "O 104 (GaZn2) 3.44 4.70 5.54 5.26 5.67 0.35", "O 140 (InGaZn) 3.56 5.00 4.81 4.54 4.93 0.46", "Ga 22 (4 O) 3.57 20.6 20.6 20.7 21.9 0.34", "O 92 (InGaZn) 3.62 3.57 4.58 4.37 4.79 0.18", "Ga 25 (4 O) 3.65 -33.4 -32.3 -32.4 -34.0 0.63", "O 131 (Ga2Zn) 3.66 4.56 4.92 4.60 5.11 0.14", "O 137 (GaZn2) 3.68 5.44 5.93 5.51 6.12 0.26", "Ga 33 (4 O) 3.75 -15.1 16.8 16.6 17.2 0.92", "O 112 (Ga2Zn2) 3.91 -1.61 -1.54 -1.44 -1.63 0.69", "O 130 (In2Zn2) 3.92 1.54 1.03 1.03 1.04 0.51"]}, "run_times": ["r²SCAN ground state, with core levels and field gradients, in VASP, 2 runs (162 atoms): 575 to 617 s each on 16 vCPUs (AMD EPYC, Intel Xeon).", "LAK ground state, with core levels and field gradients, in VASP (162 atoms): 633 s on 16 vCPUs (Intel Xeon).", "HSE06 ground state, with core levels and field gradients, in VASP (162 atoms): 2,827 s on 16 vCPUs (Intel Xeon)."]}